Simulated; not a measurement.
{"formula": "La2CuZn3", "space_group": "Pmm2", "property": "electric field gradients and quadrupole couplings", "method": {"name": "r²SCAN", "program": "dft", "known_error": "In our tests on 74 crystals, 83 quadrupole couplings of various elements lay typically 10% from the measured ones, and within 25% four times in five, though small ones can be far off."}, "notes": ["The gradients are for atoms at rest. Vzz is the tensor's principal value of largest size. A coupling is the size of eQVzz/h, for the isotope's tabulated quadrupole moment Q (Stone, IAEA, INDC(NDS)-0833, 2021). A site's number counts its element's sites in the structure's order."], "caution": "Some of these results are doubtful; see the notes after them.", "values": {"sites": {"La1": {"Vzz_1e21_V_per_m2": 5.45, "asymmetry": 0.23, "isotope": "139La", "quadrupole_coupling_size_MHz": 27.2, "highest_NQR_line_MHz": 5.79}, "La2": {"Vzz_1e21_V_per_m2": 5.46, "asymmetry": 0.14, "isotope": "139La", "quadrupole_coupling_size_MHz": 27.2, "highest_NQR_line_MHz": 5.81}, "Cu": {"Vzz_1e21_V_per_m2": 8.32, "asymmetry": 0.06, "Vzz_axis": "along a", "isotope": "63Cu", "quadrupole_coupling_size_MHz": 44.3, "highest_NQR_line_MHz": 22.1}, "Zn1": {"Vzz_1e21_V_per_m2": 8.73, "asymmetry": 0.05, "isotope": "67Zn", "quadrupole_coupling_size_MHz": 25.7, "highest_NQR_line_MHz": 7.72}, "Zn2": {"Vzz_1e21_V_per_m2": 7.85, "asymmetry": 0.08, "isotope": "67Zn", "quadrupole_coupling_size_MHz": 23.2, "highest_NQR_line_MHz": 6.94}, "Zn3": {"Vzz_1e21_V_per_m2": 8.23, "asymmetry": 0.01, "isotope": "67Zn", "quadrupole_coupling_size_MHz": 24.3, "highest_NQR_line_MHz": 7.29}}}, "structure": {"cell": {"a": 3.696, "b": 4.546, "c": 7.893}, "sites": [["La", "1a", 0, 0, 0], ["La", "1b", 0, 0.5, 0.4807], ["Cu", "1c", 0.5, 0, 0.3244], ["Zn", "1c", 0.5, 0, 0.6552], ["Zn", "1d", 0.5, 0.5, 0.1563], ["Zn", "1d", 0.5, 0.5, 0.8203]], "relaxed_in": "r²SCAN", "starting_structure": "a calculated one from the Alexandria database"}, "ground_state": {"method": "r²SCAN", "program": "dft", "energy_above_hull_meV_per_atom": 26, "magnetic_order": "none"}, "notes_on_the_results": {"notes": ["By Löwdin's projections, Cu's d orbitals hold 9.73 electrons, and dxy + dx²−y² − (dxz + dyz)/2 − dz² is −0.01, with z along the axis of Vzz. These counts move charge from anions to cations, so they compare only between sites with like neighbours, and to about 0.03 electron. A positive imbalance makes Vzz more positive, but uneven p orbitals, which aren't counted, often outweigh it.", "At La1, La2, Zn1, Zn2 and Zn3, a coarser mesh of k-points may change the gradient by up to a quarter, or by 0.04 × 10²¹ V/m² where it is small."]}, "run_times": {"this_property": ["r²SCAN single point with electric field gradients (6 atoms, 2,912 k-points): 40 s on 16 vCPUs (AMD EPYC).", "r²SCAN single point with electric field gradients (6 atoms, 1,404 k-points): 87 s on 4 vCPUs (AMD EPYC).", "r²SCAN single point (6 atoms, 640 k-points): 53 s on 4 vCPUs (AMD EPYC).", "Together these used 20 vCPU-minutes."]}}